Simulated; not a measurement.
{"title": "PH₃(g) → PH₂* + H*, at the two atoms of one dimer (bare Si and bare Si) on Si(001)-2×1, with one Ga atom just under the site", "sort": "dissociative adsorption", "process": "epitaxy on Si from the vapour, or its doping, pretreatment or contamination", "equation": "PH₃(g) → PH₂* + H*", "surface": "Si(001)-2×1, with one Ga atom just under the site: rows of dimers, eight to a cell. It is clean. The site is the two atoms of one dimer (Si and Si), which are bare. In the equation, * marks a group on the surface.", "molecules": ["phosphine"], "series": [{"series": "dissociative adsorption, as a guest atom changes (reaction: PH₃(g) → PH₂* + H*; crystal: Si; face: (001)-2×1; cover of the other sites: none; at the two atoms of one dimer (bare Si and bare Si))", "what_changes": "a guest atom", "here": "with one Ga atom just under the site"}, {"series": "dissociative adsorption, as the reaction changes (crystal: Si; face: (001)-2×1; cover of the other sites: none; a guest atom: with one Ga atom just under the site; at the two atoms of one dimer (bare Si and bare Si))", "what_changes": "the reaction", "here": "PH₃(g) → PH₂* + H*"}], "method": {"slab": "The slab has 7 atomic layers, and was built at the bulk's r²SCAN+rVV10 lattice constants. Its lowest two layers are held, as is the underside's ending of H. The top's reconstruction and cover were chosen, and weren't tested against others. For this record DFT relaxed all but the 64 held atoms of the slab's 144 (GaSi₁₁₁H₃₂), in a periodic cell of 15.37 by 15.37 Å at 90° (2.36 nm²) that is 25 Å high.", "dft": "Plane-wave PAW DFT in our DFT code, with a cutoff of 510 eV (around which the plane waves fade out), the single k-point (0.25, 0.25), Gaussian smearing of 0.02 eV and a dipole correction. Each gas is one molecule in a box, at the same cutoff. Structures were converged on r²SCAN+rVV10's own forces, to 0.03 eV/Å unless a doubt says otherwise, by our optimiser, in which a learned potential only chooses the next point. Each energy is then a single point with a search for lower electronic states, magnetic ones included. The values in HSE06-D3(BJ), rev-vdW-DF2 and RPBE are such single points on r²SCAN+rVV10's structures, and not those methods' own minima or saddles. RPBE has no dispersion term, so can put a state that dispersion binds, as it does a large adsorbed molecule, far too high.", "search": "Paths were searched with the potential PET-MAD (PET-MAD-S 1.6, learned from r²SCAN without spin), with D3(BJ) added. From 2 choices of reacting atoms it relaxed 212 poses with the bonds half made, tried to climb from 22 of them to saddles, and drove the bonds from 20 other starts, and found 35 paths, repeats included. Some of those tries were on this slab with its other bare atoms of group IV capped by H, since the potential can let them catch the fragments. A saddle from there was only a first guess on the bare slab. 3 of the lowest paths were then tried in DFT. The record gives one that runs downhill from the gas if there is one, and otherwise the lowest, preferring those without side reactions. Each saddle has a negative curvature in DFT, and was followed down on both sides. A lower path, or another reaction altogether, may exist. Any barrier between the gas and the path's start wasn't searched for in DFT.", "zero_point_terms": "They are harmonic, from the vibrations of 10 atoms at and around the reacting bonds, with all the others held. Each is for r²SCAN+rVV10's own states, and needn't suit a method whose value is between others. ", "warnings": "The optimiser's points go through the program's interface for dynamics, which can warn of a trajectory's energy whenever the search jumps to an unrelated structure. A real change of electronic state at a given structure shows against its single point, and is then listed as a doubt."}, "known_errors": ["This sort of step missed our check against measurements. Against 3 measured activation energies of hydrides' and HCl's sticking on Si(001) and Ge(001), with zero-point terms added and the lowest of our mechanisms for each, r²SCAN+rVV10 was off by 0.33 eV on average (98% of their mean size), and too low in each. On the same structures the error was 0.26 eV (77%) in HSE06-D3(BJ), 0.21 eV (62%) in rev-vdW-DF2, 0.19 eV (57%) in RPBE. An apparent activation energy of sticking is only a rough measure of the saddle's energy from the gas.", "In 94 random steps of this kind, a second search with two to four times the tries found a path more than 0.1 eV lower, or one with no barrier, in 6, where barriers averaged 1.0 eV. Six slower ones hadn't ended, and neither search can find a mechanism that wasn't among its routes.", "On our structures, mostly of non-metals, VASP's single points repeated 133 of r²SCAN+rVV10's barriers to 0.008 eV on average (1% of their mean size), and 159 reaction energies to 0.012 eV (1%). A finer k-mesh moved such values by under 0.01 eV on average (under 1%), and by 0.17 eV at most.", "Energies are electronic ones, extrapolated to no smearing, with no zero-point, thermal or entropy terms and no spin–orbit coupling. They hold for this slab and coverage, and the slab's size wasn't varied for this case."], "doubts": ["Some of these results are doubtful; see the notes after them."], "reacting_bonds": {"site_and_mechanism": "PH₂ goes to a surface Si atom and H to the other", "bonds_to_form": ["P145–Si11", "H146–Si12"], "bonds_to_break": ["P145–H146"]}, "outcome": "One saddle was found on the path.", "values": [{"quantity": "barrier", "definition": "The energy of the saddle less that of the adsorbed complex. The path itself starts 0.05 eV above the latter, and no barrier between those two was calculated.", "eV": {"r²SCAN+rVV10": 0.74, "HSE06-D3(BJ)": 0.84, "rev-vdW-DF2": 0.73, "RPBE": 0.68}, "agreement": "The slab's 3 methods with dispersion span 0.11 eV, or 15% of r²SCAN+rVV10's value.", "zero_point_term_to_add_eV": {"r²SCAN+rVV10": -0.09}}, {"quantity": "saddle's energy from the gas", "definition": "The energy of the saddle less that of the reactants apart. It's negative where the saddle lies below the gas's level.", "eV": {"r²SCAN+rVV10": -0.56, "HSE06-D3(BJ)": -0.59, "rev-vdW-DF2": -0.41, "RPBE": -0.03}, "agreement": "The slab's 3 methods with dispersion agree on the sign, and span 0.18 eV, or 32% of r²SCAN+rVV10's value.", "zero_point_term_to_add_eV": {"r²SCAN+rVV10": 0.0}}, {"quantity": "reverse barrier", "definition": "The energy of the saddle less that of the path's end.", "eV": {"r²SCAN+rVV10": 1.76, "HSE06-D3(BJ)": 1.75, "rev-vdW-DF2": 1.65, "RPBE": 1.69}, "agreement": "The slab's 3 methods with dispersion span 0.11 eV, or 6% of r²SCAN+rVV10's value.", "zero_point_term_to_add_eV": {"r²SCAN+rVV10": -0.06}}, {"quantity": "adsorption energy", "definition": "The energy of the adsorbed complex less that of the reactants apart. It's negative where the gas binds, before it reacts. Only places near the reacting sites were searched.", "eV": {"r²SCAN+rVV10": -1.29, "HSE06-D3(BJ)": -1.43, "rev-vdW-DF2": -1.14, "RPBE": -0.71}, "agreement": "The slab's 3 methods with dispersion agree on the sign, and span 0.29 eV, or 22% of r²SCAN+rVV10's value. RPBE, without dispersion, has the same sign as r²SCAN+rVV10.", "zero_point_term_to_add_eV": {"r²SCAN+rVV10": 0.09}}, {"quantity": "reaction energy", "definition": "The energy of the path's end less that of the reactants apart. It's negative where the step releases energy. The product is the minimum in which this path ends, and may not be the lowest.", "eV": {"r²SCAN+rVV10": -2.31, "HSE06-D3(BJ)": -2.34, "rev-vdW-DF2": -2.06, "RPBE": -1.71}, "agreement": "The slab's 3 methods with dispersion agree on the sign, and span 0.28 eV, or 12% of r²SCAN+rVV10's value. RPBE, without dispersion, has the same sign as r²SCAN+rVV10.", "zero_point_term_to_add_eV": {"r²SCAN+rVV10": 0.06}}], "rate_constants": {"about": "log₁₀ of rates in s⁻¹ over one saddle at one site, by harmonic transition-state theory. Each takes its method's energies, and r²SCAN+rVV10's quantum vibrations of the atoms that the zero-point terms cover, with those under 50 cm⁻¹ raised to that. The spread is that of the methods with dispersion. It isn't the whole error, since tunnelling, other paths, anharmonic motion and the other atoms' entropy are left out. None is given where a barrier is too low for the theory, or from a molecule that the method binds by under 3kT. They haven't been checked against measurements, and aren't rates of growth or etching.", "tables": [{"of": "From the gas over the saddle. It's for a free site and an ideal gas at 1 Torr, and holds while adsorbed molecules mostly desorb again. None is given where they would mostly fill the site.", "rates": [{"celsius": 600, "log10_per_second": {"r²SCAN+rVV10": null, "HSE06-D3(BJ)": null, "rev-vdW-DF2": 4.3, "RPBE": 2.1}}, {"celsius": 800, "log10_per_second": {"r²SCAN+rVV10": 4.7, "HSE06-D3(BJ)": null, "rev-vdW-DF2": 4.0, "RPBE": 2.2}}, {"celsius": 1000, "log10_per_second": {"r²SCAN+rVV10": 4.4, "HSE06-D3(BJ)": 4.6, "rev-vdW-DF2": 3.8, "RPBE": 2.3}, "spread_in_decades": 0.8}]}, {"of": "From the adsorbed complex over the saddle. The molecule can desorb instead, so this doesn't rank gases by how readily they react. ", "rates": [{"celsius": 400, "log10_per_second": {"r²SCAN+rVV10": 7.5, "HSE06-D3(BJ)": 6.7, "rev-vdW-DF2": 7.5, "RPBE": 7.9}, "spread_in_decades": 0.8}, {"celsius": 600, "log10_per_second": {"r²SCAN+rVV10": 8.6, "HSE06-D3(BJ)": 8.0, "rev-vdW-DF2": 8.6, "RPBE": 8.9}, "spread_in_decades": 0.6}, {"celsius": 800, "log10_per_second": {"r²SCAN+rVV10": 9.3, "HSE06-D3(BJ)": 8.8, "rev-vdW-DF2": 9.4, "RPBE": 9.6}, "spread_in_decades": 0.6}, {"celsius": 1000, "log10_per_second": {"r²SCAN+rVV10": 9.8, "HSE06-D3(BJ)": 9.4, "rev-vdW-DF2": 9.9, "RPBE": 10.1}, "spread_in_decades": 0.5}]}, {"of": "Backwards from the path's end over the saddle.", "rates": [{"celsius": 400, "log10_per_second": {"r²SCAN+rVV10": -0.1, "HSE06-D3(BJ)": 0.0, "rev-vdW-DF2": 0.7, "RPBE": 0.5}, "spread_in_decades": 0.8}, {"celsius": 600, "log10_per_second": {"r²SCAN+rVV10": 2.9, "HSE06-D3(BJ)": 2.9, "rev-vdW-DF2": 3.5, "RPBE": 3.3}, "spread_in_decades": 0.6}, {"celsius": 800, "log10_per_second": {"r²SCAN+rVV10": 4.7, "HSE06-D3(BJ)": 4.8, "rev-vdW-DF2": 5.2, "RPBE": 5.1}, "spread_in_decades": 0.5}, {"celsius": 1000, "log10_per_second": {"r²SCAN+rVV10": 6.0, "HSE06-D3(BJ)": 6.0, "rev-vdW-DF2": 6.4, "RPBE": 6.3}, "spread_in_decades": 0.4}]}]}, "notes": ["HSE06-D3(BJ)'s values are less sure, since the program warned of the surface before the step, the saddle, the path's end and the adsorbed complex (dispersion reference change)."], "states": {"about": "All of these are r²SCAN+rVV10's, unless a key names another method. An atom's number is its place in the cell, and a bonded neighbour is any atom within about 1.3 times the sum of the covalent radii, which at a saddle can be a mere contact. Energies count from the surface before the step, with any arriving gas far away. An imaginary wavenumber is from DFT's curvature along a direction that the optimiser's model gave, so its size is a lower limit. Stiff vibrations are the harmonic ones above 1300 cm⁻¹, of the atoms around the reacting bonds alone. Bader's charges are left out where their basins were doubtful, and on a slab with covalent bonds between like atoms, where their signs can mislead. Löwdin's are on another scale, and are too positive by the electrons that their orbitals miss, as their mean shows. Atoms' moments are Hirshfeld's. A slab's gap and edges are those of the whole thin slab at its k-points, surface states and underside included, so they aren't the material's own. Those points omit Γ, so they can overstate even the slab's gap, and serve only to compare states. Where a molecule has no bound empty level, its LUMO is a state of its box. The dipole is the whole cell's, and is positive where its positive end is on top.", "in_order": [{"state": "the surface before the step", "is": "a minimum", "bonded_neighbours_Å": {"Si11": "Ga23 2.34, Si27 2.34, Si12 2.35", "Si12": "Si11 2.35, Si28 2.37, Si24 2.37"}, "loewdin_charges_e": {"Si11": 0.22, "Si12": -0.11, "mean of all atoms": 0.04}, "moments_muB": {"cell": 1.0, "Si7": 0.43, "Si12": 0.11}, "gap_eV": {"r²SCAN+rVV10": 0.49, "HSE06-D3(BJ)": 0.77}, "band_edges_from_the_vacuum_eV": {"r²SCAN+rVV10": {"highest_filled": -5.21, "lowest_empty": -4.72}, "HSE06-D3(BJ)": {"highest_filled": -5.34, "lowest_empty": -4.57}}, "dipole_e_Å": -0.22}, {"state": "the arriving gas", "is": "a molecule of PH₃", "lengths_Å": {"P145–H146": 1.42}, "stiff_vibrations_per_cm": [2395, 2403, 2405], "bonded_neighbours_Å": {"P145": "H146 1.42, H147 1.42, H148 1.42", "H146": "P145 1.42"}, "loewdin_charges_e": {"P145": 0.06, "H146": 0.04, "mean of all atoms": 0.05}, "homo_lumo_gap_eV": {"r²SCAN+rVV10": 6.77, "HSE06-D3(BJ)": 6.92}}, {"state": "the adsorbed complex", "is": "a minimum off the path, the lowest that was found with the gas whole, which may lie at another site", "energy_eV": -1.29, "lengths_Å": {"P145–H146": 1.42, "P145–Si9": 2.29, "P145–Si25": 3.63}, "stiff_vibrations_per_cm": [2359, 2458, 2472], "bonded_neighbours_Å": {"Si9": "P145 2.29, Si25 2.36, Si21 2.36, Si10 2.42", "Si25": "Si41 2.34, Si9 2.36, Si44 2.38, Si13 2.39", "P145": "H148 1.41, H147 1.41, H146 1.42, Si9 2.29", "H146": "P145 1.42"}, "loewdin_charges_e": {"Si9": 0.11, "Si25": 0.04, "P145": 0.47, "H146": 0.07, "mean of all atoms": 0.04}, "moments_muB": {"cell": 1.0, "Si7": 0.42}, "gap_eV": {"r²SCAN+rVV10": 0.49, "HSE06-D3(BJ)": 0.76}, "dipole_e_Å": 0.28, "other_bonds_since_the_reactants": "Si9–P145 formed"}, {"state": "the path's start", "is": "a minimum", "energy_eV": -1.24, "lengths_Å": {"P145–Si11": 2.28, "H146–Si12": 4.07, "P145–H146": 1.41}}, {"state": "the saddle", "is": "a saddle", "energy_eV": -0.56, "lengths_Å": {"P145–Si11": 2.28, "H146–Si12": 2.04, "P145–H146": 1.57}, "angles_deg": {"H146–P145–Si11": 88, "P145–H146–Si12": 114}, "imaginary_wavenumber_per_cm": 919, "stiff_vibrations_per_cm": [1503, 2292, 2453], "bonded_neighbours_Å": {"Si11": "P145 2.28, Si27 2.33, Si12 2.41, Ga23 2.35", "Si12": "Si28 2.36, Si24 2.38, Si11 2.41", "P145": "H148 1.41, H147 1.43, H146 1.57, Si11 2.28", "H146": "P145 1.57"}, "loewdin_charges_e": {"Si11": 0.1, "Si12": -0.13, "P145": 0.3, "H146": 0.06, "mean of all atoms": 0.04}, "moments_muB": {"cell": 1.0, "Si8": 0.48}, "gap_eV": {"r²SCAN+rVV10": 0.51, "HSE06-D3(BJ)": 0.85}, "dipole_e_Å": 0.17}, {"state": "the path's end", "is": "a minimum", "energy_eV": -2.31, "lengths_Å": {"P145–Si11": 2.27, "H146–Si12": 1.49, "P145–H146": 3.74}, "stiff_vibrations_per_cm": [2161, 2356, 2367], "bonded_neighbours_Å": {"Si11": "P145 2.27, Si27 2.35, Si12 2.40, Ga23 2.37", "Si12": "H146 1.49, Si28 2.35, Si24 2.37, Si11 2.40", "P145": "H148 1.42, H147 1.42, Si11 2.27", "H146": "Si12 1.49"}, "loewdin_charges_e": {"Si11": 0.14, "Si12": 0.17, "P145": 0.0, "H146": -0.04, "mean of all atoms": 0.04}, "moments_muB": {"cell": 1.0, "Si8": 0.51}, "gap_eV": {"r²SCAN+rVV10": 0.63, "HSE06-D3(BJ)": 0.98}, "dipole_e_Å": -0.21}]}, "structures": {"about": "Positions in Å of the reacting groups and the atoms that hold them, with the vacuum along +z. The slab is periodic in its plane, so two bonded atoms may be printed a cell apart. The minima and saddles are r²SCAN+rVV10's.", "the path's start": "Si11 8.65 7.84 14.86; Si12 11.01 7.73 15.33; Ga23 7.59 5.93 13.91; Si24 11.47 5.91 13.85; Si27 7.84 9.77 13.78; Si28 11.44 9.51 13.81; P145 7.66 8.00 16.91; H146 8.01 9.11 17.71; H147 6.25 8.08 16.89; H148 7.88 6.93 17.79", "the saddle": "Si11 8.53 7.86 14.91; Si12 10.92 7.72 15.16; Ga23 7.55 5.93 13.98; Si24 11.50 5.84 13.83; Si27 7.82 9.79 13.80; Si28 11.44 9.56 13.77; P145 8.67 8.22 17.15; H146 10.22 8.36 16.97; H147 7.63 8.85 17.91; H148 8.69 6.95 17.77", "the path's end": "Si11 8.43 7.87 15.11; Si12 10.82 7.74 15.03; Ga23 7.58 5.99 13.94; Si24 11.48 5.83 13.80; Si27 7.84 9.74 13.83; Si28 11.44 9.61 13.75; P145 7.82 8.13 17.29; H146 11.43 7.77 16.40; H147 6.42 8.01 17.02; H148 7.96 6.75 17.60"}, "notes_on_the_results": {"doubts": ["In the adsorbed complex the molecule is bonded to Si9, outside the named site. So a value that counts from or to that complex isn't this site's own."]}, "run_times": ["relaxations with the learned potential PET-MAD and D3(BJ) (144 atoms): 55 s on 8 vCPUs (AMD EPYC).", "r²SCAN+rVV10 relaxation in our DFT code, with the learned potential PET-MAD choosing the steps, 5 runs (144 to 148 atoms): 223 to 687 s each on 16 vCPUs (AMD EPYC).", "r²SCAN+rVV10 single point in our DFT code, with a search for lower electronic states, 11 runs (144 to 148 atoms): 172 to 939 s each on 16 vCPUs (AMD EPYC, Intel Xeon).", "search for the step's paths with the learned potential PET-MAD and D3(BJ), 2 runs (148 to 162 atoms): 3,852 to 4,734 s each on 16 vCPUs (AMD EPYC).", "r²SCAN+rVV10 relaxation of a molecule in our DFT code, with the learned potential PET-MAD choosing the steps, 2 runs (4 atoms): 12 to 22 s each on 8 vCPUs (AMD EPYC).", "r²SCAN+rVV10 single point of a molecule in our DFT code, with a search for lower electronic states (4 atoms): 16 s on 8 vCPUs (AMD EPYC).", "r²SCAN+rVV10 search for saddles and their ends in our DFT code, with the learned potential PET-MAD choosing the steps, 2 runs (148 atoms): 2,349 to 3,298 s each on 16 vCPUs (AMD EPYC).", "rev-vdW-DF2 single point of a molecule in our DFT code, with a search for lower electronic states (4 atoms): 9 s on 8 vCPUs (AMD EPYC).", "RPBE single point of a molecule in our DFT code, with a search for lower electronic states (4 atoms): 6 s on 8 vCPUs (AMD EPYC).", "HSE06-D3(BJ) single point of a molecule in our DFT code, with a search for lower electronic states (4 atoms): 10 s on 8 vCPUs (AMD EPYC).", "rev-vdW-DF2 single point in our DFT code, with a search for lower electronic states (144 atoms): 128 s on 16 vCPUs (AMD EPYC).", "RPBE single point in our DFT code, with a search for lower electronic states (144 atoms): 96 s on 16 vCPUs (AMD EPYC).", "HSE06-D3(BJ) single point in our DFT code, with a search for lower electronic states (144 atoms): 19 s on one H200.", "rev-vdW-DF2 single points on 3 structures in our DFT code, with a search for lower electronic states, 2 runs (148 atoms): 297 to 360 s each on 16 vCPUs (AMD EPYC).", "RPBE single points on 3 structures in our DFT code, with a search for lower electronic states, 2 runs (148 atoms): 321 to 375 s each on 16 vCPUs (AMD EPYC).", "HSE06-D3(BJ) single points on 3 structures in our DFT code, with a search for lower electronic states (148 atoms): 68 s on one H200.", "r²SCAN+rVV10 force constants by finite differences in our DFT code, 6 runs (144 to 148 atoms): 1,228 to 2,239 s each on 16 vCPUs (AMD EPYC).", "r²SCAN+rVV10 force constants by finite differences in our DFT code (4 atoms): 36 s on 8 vCPUs (AMD EPYC).", "HSE06-D3(BJ) single points on 3 structures in our DFT code, with a search for lower electronic states (148 atoms): 79 s on one H100."]}